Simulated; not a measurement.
{"formula": "Mg4Pd5Au", "space_group": "P4/mmm", "property": "optical response and colour of a metal", "method": {"name": "r²SCAN", "program": "dft", "known_error": "In our tests on 21 metals, its reflectance near 633 nm missed the measured one by 4 percentage points in the median, but by 19 to 28 in copper, TiN and AuAl₂, and in an earlier test by 38 in VN."}, "notes": ["The spectrum is that of independent particles, without local fields or spin–orbit coupling. The free electrons' damping isn't calculated, but taken as 0.1 eV. The transitions between bands are smeared by 0.1 eV, and their lifetimes, which would smooth peaks and dips, are left out.", "A reflectance is a flat surface's at normal incidence, and the colour is that of its mirror reflection in daylight. They and ε are means over polarisations. The film is free-standing and has that mean ε, and the sunlight is AM1.5G. The sphere is far smaller than the wavelength, and a value for a range is a mean over photon energy.", "The lowest plasmon is taken as the first energy at which ε₁ rises through zero with an ε₂ under 2, or under 5 if that zero is sharp."], "structure": {"cell": {"a": 3.21, "c": 15.327}, "sites": [["Mg", "2g", 0, 0, 0.0999], ["Mg", "2g", 0, 0, 0.3018], ["Pd", "1c", 0.5, 0.5, 0], ["Pd", "2h", 0.5, 0.5, 0.1988], ["Pd", "2h", 0.5, 0.5, 0.3942], ["Au", "1b", 0, 0, 0.5]], "relaxed_in": "r²SCAN", "starting_structure": "a calculated one from the Alexandria database"}, "values": {"unscreened_plasma_energy_of_free_electrons_eV": 5.68, "least_unscreened_plasma_energy_over_polarisations_eV": 4.37, "polarisation_of_plasmon_and_onset": "across c", "lowest_plasmon_eV": null, "interband_onset_eV": null, "reflectance_percent": {"450 nm": 54, "550 nm": 61, "633 nm": 66, "650 nm": 66}, "permittivity_at_633_nm": {"ε1": -9.7, "ε2": 13}, "interband_ε2": {"0.5 eV": 60, "0.75 eV": 28, "1 eV": 18, "1.25 eV": 14, "1.5 eV": 14, "2 eV": 12, "3 eV": 7.7, "5 eV": 4.2}, "plasmonic_quality_−ε1/ε2_at_633_nm": 0.77, "colour_CIELAB": {"L*": 82, "a*": 2, "b*": 7, "C*": 7}, "sunlight_absorbed_by_an_opaque_piece_percent": 30, "daylight_through_a_10_nm_film_percent": 36, "width_of_hyperbolic_range_eV": 0.0, "absorption_of_a_small_sphere_in_water_um2_per_um3": {"400 to 700 nm": 26, "700 to 1350 nm": 4.8}, "mean_interband_ε2_from_800_to_2500_nm": 23}, "ground_state": {"method": "r²SCAN", "program": "dft", "energy_above_hull_meV_per_atom": 39, "magnetic_order": "none"}, "notes_on_the_results": {"notes": ["The free electrons' plasma energy is 5.68 eV (6.2 across c and 4.4 along c). The plasmon is given for light polarised across c, where the crystal conducts best. That polarisation's ε₁ first rises through zero at 6.68 eV, but with an ε₂ of 2.5 that is too damped to count as a plasmon. With such a loss a zero counts only if its width is under a fifth of its energy, and this one's width is 4.91 eV. That polarisation has no plasmon up to 24 eV.", "For light polarised across c, the ε₂ of the transitions between bands is already over 1 at 0.3 eV, the lowest energy that is looked at, so no onset is given.", "At 633 nm, depending on the polarisation, it reflects 67% across c and 64% along c, a contrast of 3 points.", "The absorption of a small sphere of it in water has no strong, clear peak between 0.5 and 5 eV, but rises to 104 μm² per μm³ by 5 eV. The sphere's plasmon needs ε₁ near −3.5 and a small ε₂.", "From 6.60 eV to 6.68 eV, ε₁ is negative for one polarisation and positive for another. But to count as hyperbolic it has to be larger in size than ε₂ in both, and no such range is 0.05 eV wide. Within that stretch it comes nearest at 6.64 eV, where ε is −0.05 + 2.5i across c and 0.05 + 2.5i along c."]}, "run_times": {"this_property": ["r²SCAN single point with independent-particle optics (10 atoms, 392 k-points, 152 bands, k·p interpolation between the k-points): 1.9 min on 4 vCPUs (AMD EPYC)."]}}